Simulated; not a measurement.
{"formula": "Cu3Co4ZrO12", "space_group": "Immm", "property": "electric field gradients and quadrupole couplings", "method": {"name": "r²SCAN+U (U = 3 eV on Cu and 2.3 eV on Co)", "program": "dft", "known_error": "In our tests on 74 crystals, none a known magnet or with a U, 83 quadrupole couplings lay typically 10% from the measured ones, but small ones can be far off, and in four salts with nearly degenerate d orbitals Fe's Mössbauer splittings were mostly 1.6 to 3 times too large."}, "notes": ["The gradients are for atoms at rest. Vzz is the tensor's principal value of largest size. A coupling is the size of eQVzz/h, for the isotope's tabulated quadrupole moment Q (Stone, IAEA, INDC(NDS)-0833, 2021). A site's number counts its element's sites in the structure's order.", "The gradients are those of the magnetic state, whose order, uneven filling of the orbitals or slight distortion can give a site a gradient or an asymmetry that the structure's symmetry forbids. Where it makes a site's atoms differ, the largest is given. An NQR line leaves out the hyperfine field of that order, which would split it.", "The remaining notes are on the crystal's structure and ground state.", "r²SCAN+U can choose the wrong magnetic order, or give one to a crystal that really has none.", "With a U, an order of the d orbitals can distort a crystal far more than it really does."], "caution": "Some of these results are doubtful; see the notes after them.", "structure": {"cell": {"a": 7.045, "b": 7.081, "c": 7.131}, "sites": [["Cu", "2a", 0, 0, 0], ["Cu", "2b", 0, 0.5, 0.5], ["Cu", "2c", 0.5, 0.5, 0], ["Co", "8k", 0.25, 0.25, 0.25], ["Zr", "2d", 0.5, 0, 0.5], ["O", "8l", 0, 0.3302, 0.2869], ["O", "8m", 0.2026, 0, 0.3323], ["O", "8n", 0.1732, 0.1989, 0]], "relaxed_in": "r²SCAN+U (U = 3 eV on Cu and 2.3 eV on Co)", "starting_structure": "a calculated one from the Open Quantum Materials Database"}, "values": {"sites": {"Cu1": {"Vzz_1e21_V_per_m2": -11.6, "asymmetry": 0.37, "Vzz_axis": "along c", "isotope": "63Cu", "quadrupole_coupling_size_MHz": 61.8, "highest_NQR_line_MHz": 31.6}, "Cu2": {"Vzz_1e21_V_per_m2": -7.59, "asymmetry": 0.77, "Vzz_axis": "along a", "isotope": "63Cu", "quadrupole_coupling_size_MHz": 40.4, "highest_NQR_line_MHz": 22.1}, "Cu3": {"Vzz_1e21_V_per_m2": -11.3, "asymmetry": 0.44, "Vzz_axis": "along b", "isotope": "63Cu", "quadrupole_coupling_size_MHz": 59.9, "highest_NQR_line_MHz": 30.9}, "Co": {"Vzz_1e21_V_per_m2": -4.39, "asymmetry": 0.32, "isotope": "59Co", "quadrupole_coupling_size_MHz": 44.5, "highest_NQR_line_MHz": 9.45}, "Zr": {"Vzz_1e21_V_per_m2": -4.85, "asymmetry": 0.16, "isotope": "91Zr", "quadrupole_coupling_size_MHz": 20.6, "highest_NQR_line_MHz": 6.16}, "O1": {"Vzz_1e21_V_per_m2": 7.37, "asymmetry": 0.82, "isotope": "17O", "quadrupole_coupling_size_MHz": 4.56, "highest_NQR_line_MHz": 1.24}, "O2": {"Vzz_1e21_V_per_m2": -10.2, "asymmetry": 0.23, "isotope": "17O", "quadrupole_coupling_size_MHz": 6.33, "highest_NQR_line_MHz": 1.88}, "O3": {"Vzz_1e21_V_per_m2": -10.3, "asymmetry": 0.29, "isotope": "17O", "quadrupole_coupling_size_MHz": 6.4, "highest_NQR_line_MHz": 1.89}}}, "ground_state": {"method": "r²SCAN+U", "program": "dft", "energy_above_hull_meV_per_atom": 94, "magnetic_order": "ferromagnetic"}, "notes_on_the_results": {"notes": ["By Löwdin's projections, Cu1's d orbitals hold 9.23 electrons, and dxy + dx²−y² − (dxz + dyz)/2 − dz² is −0.67, with z along the axis of Vzz; Cu2's d orbitals hold 9.31 electrons, and dxy + dx²−y² − (dxz + dyz)/2 − dz² is −0.59, with z along the axis of Vzz; Cu3's d orbitals hold 9.24 electrons, and dxy + dx²−y² − (dxz + dyz)/2 − dz² is −0.66, with z along the axis of Vzz. These counts move charge from anions to cations, so they compare only between sites with like neighbours, and to about 0.03 electron. A positive imbalance makes Vzz more positive, but uneven p orbitals, which aren't counted, often outweigh it.", "At Co, Zr, O1, O2 and O3, a coarser mesh of k-points may change the gradient by up to a quarter, or by 0.04 × 10²¹ V/m² where it is small.", "Where the asymmetry is near 1, Vzz's sign and axis say little.", "The remaining notes are on the crystal's structure and ground state.", "The crystal's relaxation began in space group Im-3 with 20 atoms in the primitive cell, and didn't keep that symmetry.", "The electrons with a U may settle in several states, and this is the lowest that a search found in this cell.", "The crystal comes out as a metal with its U, which suits insulators: a U favours moments, and an order of charges or orbitals that would open a gap can be missed."]}, "run_times": {"this_property": ["r²SCAN+U single point with electric field gradients, 2 runs (20 atoms, spin-polarised): 61 s (500 k-points) and 2.9 min (1,215 k-points) on 16 vCPUs.", "r²SCAN+U single point (20 atoms, 500 k-points, spin-polarised): 2.5 min on 16 vCPUs (Intel Xeon).", "Together these used 1.7 vCPU-hours."]}}